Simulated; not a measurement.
{"material": "amorphous Al₀.₆Si₀.₄O₁.₇ on monolayer MoS₂", "family": "amorphous insulators on monolayer channels", "design": {"channel": "MoS2", "host": "Al", "guest": "Si", "share": 0.4, "nitrogen": 0}, "what": "one cell of amorphous Al₀.₆Si₀.₄O₁.₇", "formula": "Al26O73Si17", "method": "Quenched from the melt with the learned potential PET-MAD, which also gave the vibrations, and relaxed with its cell in r²SCAN (our DFT code). The gap with vibrations is from one snapshot, so its difference from the gap at rest is noisy. A gap is at Γ. It passes over one filled level for every 20 anions, and up to as many empty ones that are spread over fewer than ten atoms. The optical permittivity is from r²SCAN in VASP.", "check_against_measurements": {"summary": "This method failed its check, against 20 barriers for holes by photoemission on MoS₂ and WS₂ of one or more layers. A change of insulator was 1.31 eV off (root mean square), where 0.5 was allowed and predicting no change gives 1.28. The values were 1.0 eV off, and the worst, one each of TiO₂ and ZnO, 2.5 eV. Three changes of channel on silica were 0.95 eV off, against 0.57. Six conduction edges by internal photoemission were from 0.4 eV too low to 1.4 eV too high. These figures are from before hydrogen was tethered to the anions in the melt. The channel's gap, which the barrier for electrons subtracts, is unchecked, as are the density, the permittivity and the bonds.", "properties": {}}, "caveats": ["By our own rule, a cell is partly crystallised if its cations' strongest Bragg peak is over half a perfect crystal's. Glassy ones have 0.15 to 0.4 of it, and some lie between.", "The hybrid's gaps of these glasses can miss those of real films by about 2 eV either way. Silica's is 9.9 eV against a measured 8.9 (Afanas'ev and Stesmans, 2000)."], "quench_ps": 13.8, "partly_crystallised": false, "density_g_cm3": 2.478, "optical_permittivity_zz": 2.345, "gap_ev": {"r2scan": 5.022, "hse06": 6.112, "dielectric_dependent_pbe0": 8.668, "dielectric_dependent_pbe0_with_vibrations": 8.365}, "cations": {"Al": {"anions_around": 4.192, "median_bond_angstrom": 1.789}, "Si": {"anions_around": 4.0, "median_bond_angstrom": 1.618}}, "largest_force_left_ev_angstrom": 0.043, "structure_from_learned_potential": {"lattice_angstrom": [[11.64, 0.0, 0.0], [0.0, 11.64, 0.0], [0.0, 0.0, 11.64]], "sites_fractional": [["O", 0.2405, 0.813, 0.4198], ["O", 0.2096, 0.2966, 0.8443], ["O", 0.5197, 0.3534, 0.0443], ["O", 0.856, 0.1144, 0.0367], ["O", 0.6528, 0.9927, 0.0036], ["O", 0.8634, 0.0256, 0.2546], ["O", 0.9259, 0.8368, 0.4039], ["Si", 0.0253, 0.5041, 0.2946], ["O", 0.6821, 0.1396, 0.1733], ["O", 0.5658, 0.567, 0.4832], ["O", 0.6725, 0.7188, 0.9016], ["O", 0.0557, 0.8838, 0.2037], ["O", 0.6911, 0.3611, 0.8346], ["O", 0.2688, 0.4515, 0.6522], ["Al", 0.0509, 0.2963, 0.5635], ["O", 0.2354, 0.3743, 0.0957], ["Si", 0.1599, 0.5241, 0.607], ["Al", 0.1965, 0.413, 0.9619], ["O", 0.1494, 0.4565, 0.3145], ["O", 0.3179, 0.027, 0.5216], ["O", 0.9914, 0.243, 0.4242], ["Si", 0.2714, 0.1301, 0.5954], ["Si", 0.4993, 0.2532, 0.668], ["Al", 0.4017, 0.5989, 0.9344], ["Si", 0.3667, 0.9676, 0.1531], ["O", 0.7798, 0.6148, 0.1688], ["Al", 0.2429, 0.365, 0.2423], ["O", 0.0789, 0.4955, 0.9221], ["O", 0.4248, 0.8296, 0.1747], ["Al", 0.902, 0.6976, 0.4407], ["Al", 0.9553, 0.6181, 0.7159], ["Al", 0.3178, 0.3855, 0.7731], ["O", 0.8841, 0.2479, 0.2178], ["O", 0.7568, 0.4462, 0.5845], ["Si", 0.1161, 0.1694, 0.3828], ["O", 0.3139, 0.4843, 0.8901], ["Al", 0.3258, 0.9343, 0.4078], ["O", 0.0794, 0.0399, 0.3774], ["O", 0.5725, 0.1475, 0.7157], ["O", 0.5817, 0.4988, 0.26], ["Si", 0.7063, 0.1067, 0.6848], ["O", 0.9595, 0.3132, 0.9527], ["Al", 0.7823, 0.0207, 0.9373], ["O", 0.7577, 0.2858, 0.398], ["O", 0.0079, 0.6421, 0.3303], ["Al", 0.9755, 0.7906, 0.956], ["O", 0.47, 0.8669, 0.3964], ["O", 0.9902, 0.5048, 0.1595], ["O", 0.5315, 0.8803, 0.6922], ["Si", 0.5331, 0.8406, 0.2737], ["Al", 0.3349, 0.697, 0.1316], ["Al", 0.4799, 0.4456, 0.1516], ["Al", 0.7894, 0.7873, 0.8429], ["O", 0.673, 0.5841, 0.719], ["O", 0.0642, 0.4403, 0.5518], ["O", 0.2026, 0.6054, 0.5023], ["O", 0.7697, 0.069, 0.8005], ["Si", 0.5967, 0.6344, 0.8258], ["O", 0.1031, 0.8661, 0.9666], ["O", 0.4207, 0.5779, 0.0948], ["Al", 0.7153, 0.5977, 0.5516], ["Al", 0.2511, 0.8473, 0.9239], ["O", 0.7739, 0.6197, 0.4062], ["O", 0.368, 0.2238, 0.6289], ["O", 0.6451, 0.7622, 0.5411], ["O", 0.8558, 0.8851, 0.9416], ["Al", 0.7563, 0.446, 0.7363], ["Al", 0.4748, 0.507, 0.3719], ["O", 0.3911, 0.7327, 0.5714], ["O", 0.8774, 0.65, 0.5883], ["O", 0.1962, 0.2308, 0.2941], ["O", 0.8593, 0.5207, 0.9823], ["O", 0.6168, 0.9347, 0.2239], ["Si", 0.2949, 0.6979, 0.4686], ["O", 0.2716, 0.9484, 0.0531], ["Al", 0.5182, 0.7172, 0.4673], ["O", 0.467, 0.0533, 0.1144], ["Si", 0.6556, 0.8727, 0.6326], ["O", 0.3183, 0.7241, 0.9814], ["O", 0.9194, 0.4348, 0.352], ["Si", 0.8219, 0.1284, 0.1765], ["O", 0.5929, 0.7223, 0.3052], ["O", 0.3115, 0.9978, 0.2728], ["O", 0.5584, 0.3172, 0.5618], ["Si", 0.1239, 0.1911, 0.7877], ["O", 0.2049, 0.6936, 0.193], ["Si", 0.8919, 0.5833, 0.0999], ["O", 0.3917, 0.6401, 0.3804], ["O", 0.9022, 0.4783, 0.7769], ["Al", 0.1169, 0.9675, 0.0904], ["O", 0.4639, 0.6813, 0.8012], ["Al", 0.5635, 0.3787, 0.9057], ["O", 0.6904, 0.0015, 0.5906], ["O", 0.3887, 0.4128, 0.2796], ["O", 0.0725, 0.1048, 0.1071], ["O", 0.1008, 0.6079, 0.6989], ["O", 0.2065, 0.1045, 0.7141], ["Al", 0.6893, 0.6046, 0.2832], ["Al", 0.9727, 0.9487, 0.3213], ["Si", 0.881, 0.3027, 0.3459], ["Al", 0.7063, 0.3128, 0.534], ["O", 0.7698, 0.213, 0.624], ["Al", 0.9958, 0.1763, 0.0013], ["O", 0.0358, 0.2526, 0.7013], ["O", 0.464, 0.3369, 0.7822], ["Si", 0.9523, 0.4432, 0.9102], ["O", 0.7604, 0.8341, 0.7111], ["O", 0.2978, 0.8591, 0.7873], ["O", 0.5453, 0.5319, 0.9072], ["Si", 0.6058, 0.0342, 0.1238], ["Al", 0.0666, 0.7331, 0.2133], ["O", 0.9691, 0.7052, 0.0841], ["O", 0.1718, 0.2011, 0.5152], ["Al", 0.4105, 0.7996, 0.714], ["O", 0.0626, 0.1162, 0.8825], ["O", 0.9256, 0.7117, 0.8351]]}, "structure_after_r2scan": {"lattice_angstrom": [[11.609, 0.027, -0.128], [0.027, 11.73, -0.095], [-0.128, -0.095, 11.549]], "sites_fractional": [["O", 0.2401, 0.8151, 0.4212], ["O", 0.2125, 0.2969, 0.8425], ["O", 0.5223, 0.3554, 0.0432], ["O", 0.8533, 0.1143, 0.0342], ["O", 0.6523, 0.9872, 0.0054], ["O", 0.8653, 0.0261, 0.252], ["O", 0.9283, 0.8355, 0.3998], ["Si", 0.0244, 0.5034, 0.2954], ["O", 0.681, 0.1373, 0.1747], ["O", 0.5659, 0.5685, 0.485], ["O", 0.6731, 0.7222, 0.9023], ["O", 0.057, 0.8832, 0.2039], ["O", 0.6937, 0.3645, 0.8335], ["O", 0.2708, 0.453, 0.6505], ["Al", 0.0542, 0.3004, 0.5611], ["O", 0.2409, 0.3724, 0.0955], ["Si", 0.1615, 0.5269, 0.6074], ["Al", 0.2007, 0.4119, 0.9611], ["O", 0.1491, 0.4548, 0.3149], ["O", 0.3221, 0.0307, 0.5219], ["O", 0.9925, 0.2451, 0.4214], ["Si", 0.2725, 0.1332, 0.5947], ["Si", 0.5, 0.2567, 0.6678], ["Al", 0.4017, 0.5987, 0.9345], ["Si", 0.3666, 0.9664, 0.1536], ["O", 0.777, 0.6149, 0.1657], ["Al", 0.2432, 0.3637, 0.2432], ["O", 0.0796, 0.4915, 0.9252], ["O", 0.4235, 0.8293, 0.1745], ["Al", 0.9016, 0.6989, 0.4412], ["Al", 0.9572, 0.6153, 0.7176], ["Al", 0.3194, 0.3839, 0.7709], ["O", 0.8826, 0.248, 0.2154], ["O", 0.7552, 0.4456, 0.5838], ["Si", 0.1159, 0.1707, 0.3799], ["O", 0.315, 0.4834, 0.8894], ["Al", 0.3261, 0.9345, 0.4089], ["O", 0.0806, 0.0417, 0.3769], ["O", 0.5702, 0.1491, 0.7147], ["O", 0.5806, 0.4992, 0.2604], ["Si", 0.7028, 0.1059, 0.6838], ["O", 0.956, 0.3121, 0.953], ["Al", 0.7793, 0.0163, 0.9373], ["O", 0.7585, 0.2865, 0.3972], ["O", 0.0083, 0.6407, 0.3326], ["Al", 0.9744, 0.7883, 0.9597], ["O", 0.4703, 0.8661, 0.3983], ["O", 0.9876, 0.5033, 0.1592], ["O", 0.5354, 0.8767, 0.7], ["Si", 0.5331, 0.8401, 0.2752], ["Al", 0.3324, 0.6954, 0.1325], ["Al", 0.4768, 0.4444, 0.1516], ["Al", 0.7902, 0.785, 0.8418], ["O", 0.6742, 0.5858, 0.7207], ["O", 0.0649, 0.4434, 0.55], ["O", 0.2024, 0.6099, 0.5051], ["O", 0.7659, 0.0676, 0.8012], ["Si", 0.5966, 0.6353, 0.8276], ["O", 0.1018, 0.8629, 0.9667], ["O", 0.4186, 0.5769, 0.096], ["Al", 0.7164, 0.5972, 0.5499], ["Al", 0.2492, 0.845, 0.9239], ["O", 0.7734, 0.6213, 0.4047], ["O", 0.3656, 0.2302, 0.6317], ["O", 0.6455, 0.7625, 0.5414], ["O", 0.8561, 0.8836, 0.943], ["Al", 0.7561, 0.449, 0.7364], ["Al", 0.4751, 0.5083, 0.3723], ["O", 0.3928, 0.7351, 0.5725], ["O", 0.8786, 0.6496, 0.5886], ["O", 0.1952, 0.2307, 0.2918], ["O", 0.8584, 0.52, 0.9793], ["O", 0.6172, 0.9327, 0.2271], ["Si", 0.2943, 0.7, 0.4693], ["O", 0.2702, 0.9472, 0.0522], ["Al", 0.5175, 0.7174, 0.4675], ["O", 0.4666, 0.0502, 0.1157], ["Si", 0.6558, 0.872, 0.6345], ["O", 0.3159, 0.722, 0.9813], ["O", 0.9183, 0.4355, 0.3508], ["Si", 0.8215, 0.128, 0.1746], ["O", 0.5901, 0.7208, 0.3044], ["O", 0.3115, 0.9971, 0.2736], ["O", 0.5575, 0.3161, 0.5599], ["Si", 0.1248, 0.1928, 0.7853], ["O", 0.2035, 0.693, 0.1943], ["Si", 0.89, 0.5832, 0.0992], ["O", 0.3901, 0.6407, 0.3807], ["O", 0.9043, 0.4771, 0.775], ["Al", 0.1164, 0.9658, 0.0911], ["O", 0.4627, 0.6803, 0.8025], ["Al", 0.568, 0.3825, 0.9065], ["O", 0.6837, 0.9997, 0.5898], ["O", 0.3891, 0.4123, 0.2815], ["O", 0.0705, 0.102, 0.104], ["O", 0.1034, 0.6083, 0.7027], ["O", 0.2074, 0.106, 0.7117], ["Al", 0.6876, 0.6051, 0.2797], ["Al", 0.9738, 0.9486, 0.3205], ["Si", 0.8803, 0.3045, 0.344], ["Al", 0.7059, 0.3111, 0.5334], ["O", 0.7665, 0.2092, 0.6227], ["Al", 0.993, 0.1748, 0.9981], ["O", 0.0371, 0.2556, 0.6977], ["O", 0.4679, 0.3415, 0.7819], ["Si", 0.9524, 0.4407, 0.9103], ["O", 0.7654, 0.8371, 0.7107], ["O", 0.2982, 0.8586, 0.7887], ["O", 0.5482, 0.5348, 0.9098], ["Si", 0.6059, 0.03, 0.1261], ["Al", 0.0661, 0.7336, 0.2181], ["O", 0.967, 0.7039, 0.0872], ["O", 0.1739, 0.2044, 0.5133], ["Al", 0.4119, 0.7999, 0.7174], ["O", 0.0626, 0.1197, 0.8782], ["O", 0.925, 0.708, 0.8374]]}, "run_times": ["r²SCAN and HSE06 on the channel in our DFT code, 2 runs (3 to 12 atoms): 8 to 30 s each on 16 vCPUs (AMD EPYC, Intel Xeon).", "melt, quench and vibrations of the glass with PET-MAD, 6 runs (116 atoms): 2,317 to 2,415 s each on 4 vCPUs (AMD EPYC).", "r²SCAN relaxation of the glass in our DFT code, 6 runs (116 atoms): 118 to 211 s each on 16 vCPUs (AMD EPYC, Intel Xeon).", "levels of the glass in our DFT code, once with HSE06 and twice with dielectric-dependent PBE0, 6 runs (116 atoms): 167 to 314 s each on 16 vCPUs (AMD EPYC, Intel Xeon).", "melt and quench of the film with PET-MAD, 16 runs (147 atoms): 955 to 2,383 s each on 4 vCPUs (AMD EPYC, Intel Xeon).", "relaxation of the sheet on the film with PET-MAD and D3, 16 runs (183 atoms): 192 to 834 s each on 4 vCPUs (AMD EPYC, Intel Xeon).", "r²SCAN+rVV10 relaxation of the stack in our DFT code, 16 runs (183 atoms): 45 to 253 s each on 16 vCPUs (AMD EPYC, Intel Xeon)."]}